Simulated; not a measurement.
{"formula": "Sr2RhPt3Ga4", "space_group": "P-4m2", "property": "electric field gradients and quadrupole couplings", "method": {"name": "r²SCAN", "program": "dft", "known_error": "These runs use's own PAW data, which differ from the ground state's."}, "notes": ["The gradients are for atoms at rest. Vzz is the tensor's principal value of largest size. A coupling is the size of eQVzz/h, for the isotope's tabulated quadrupole moment Q (Stone, IAEA, INDC(NDS)-0833, 2021). A site's number counts its element's sites in the structure's order.", "Spin–orbit coupling is left out, which can move the gradients at and beside Pt. In our tests it moved some heavy elements' by next to nothing, and Bi's in Bi₂Se₃ by over half."], "caution": "Some of these results are doubtful; see the notes after them.", "values": {"sites": {"Sr": {"Vzz_1e21_V_per_m2": 1.37, "asymmetry": 0.05, "isotope": "87Sr", "quadrupole_coupling_size_MHz": 10.1, "highest_NQR_line_MHz": 1.68}, "Rh": {"Vzz_1e21_V_per_m2": 3.61, "asymmetry": 0.0}, "Pt1": {"Vzz_1e21_V_per_m2": 23.5, "asymmetry": 0.0, "Vzz_axis": "along c"}, "Pt2": {"Vzz_1e21_V_per_m2": -10.6, "asymmetry": 0.03, "Vzz_axis": "along c (towards a neighbouring Ga)"}, "Ga1": {"Vzz_1e21_V_per_m2": -1.48, "asymmetry": 0.0, "isotope": "69Ga", "quadrupole_coupling_size_MHz": 6.12, "highest_NQR_line_MHz": 3.06}, "Ga2": {"Vzz_1e21_V_per_m2": -1.4, "asymmetry": 0.0, "isotope": "69Ga", "quadrupole_coupling_size_MHz": 5.8, "highest_NQR_line_MHz": 2.9}, "Ga3": {"Vzz_1e21_V_per_m2": -4.03, "asymmetry": 0.12, "isotope": "69Ga", "quadrupole_coupling_size_MHz": 16.7, "highest_NQR_line_MHz": 8.35}}}, "structure": {"cell": {"a": 4.333, "c": 10.361}, "sites": [["Sr", "2g", 0, 0.5, 0.2454], ["Rh", "1a", 0, 0, 0], ["Pt", "1b", 0.5, 0.5, 0], ["Pt", "2g", 0, 0.5, 0.6307], ["Ga", "1c", 0.5, 0.5, 0.5], ["Ga", "1d", 0, 0, 0.5], ["Ga", "2g", 0, 0.5, 0.8768]], "relaxed_in": "r²SCAN", "starting_structure": "a calculated one from the Alexandria database"}, "ground_state": {"method": "r²SCAN", "program": "dft", "energy_above_hull_meV_per_atom": 0, "magnetic_order": "none"}, "notes_on_the_results": {"notes": ["By Löwdin's projections in the DFT code, Pt1's d orbitals hold 9.01 electrons, and dxy + dx²−y² − (dxz + dyz)/2 − dz² is −0.12, with z along the axis of Vzz; Pt2's d orbitals hold 9.04 electrons, and dxy + dx²−y² − (dxz + dyz)/2 − dz² is +0.02, with z along the axis of Vzz. These counts move charge from anions to cations, so they compare only between sites with like neighbours, and to about 0.03 electron. A positive imbalance makes Vzz more positive, but uneven p orbitals, which aren't counted, often outweigh it.", "The gradient at Pt1 and Pt2 is what is left of large parts that cancel.", "At Sr, Rh, Ga1, Ga2 and Ga3, a coarser mesh of k-points may change the gradient by up to a quarter, or by 0.04 × 10²¹ V/m² where it is small.", "We haven't compared a gradient at Pt1 and Pt2 with measurement, so the known error doesn't cover it."]}, "run_times": {"this_property": ["r²SCAN single point with electric field gradients (10 atoms, 2,000 k-points): 3.8 min on 4 vCPUs (Intel Xeon).", "r²SCAN single point with electric field gradients on a coarser k-mesh as a check (10 atoms, 968 k-points): 98 s on 4 vCPUs (Intel Xeon).", "r²SCAN single point (10 atoms, 432 k-points): 39 s on 4 vCPUs (AMD EPYC).", "Together these used 24 vCPU-minutes."]}}